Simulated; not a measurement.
{"material": "amorphous Ga₂O₃", "defect": "Cu in place of Ga", "method": "These results are calculated by density functional theory, in the hybrid HSE06 unless a key names another functional. The film is modelled by 6 periodic cells, with no surface, which were chosen from 8 for a low energy and a wide gap. First the learned potential PET-MAD-S 1.6 quenched them from the melt at about 50 K/ps, with springs to keep hot anions from pairing. r²SCAN then aged each by keeping whichever of over 100 local disturbances lowered it, and r²SCAN+rVV10 relaxed it to zero stress. Plain r²SCAN then relaxed its atoms once more. Each site is a random Ga atom of a cell. The film only relaxes about the defect, and isn't melted or annealed with it, so an impurity that was there during growth may be bonded otherwise. Our plane-wave PAW DFT code relaxed each charge at fixed volume and spin, first in r²SCAN (500 eV) from distorted starts and from the neighbouring charges' structures, and then in HSE06 (450 eV) from the best of those, and at some sites also from the bond that two holes make in the cell with nothing added, at the k-point (¼, ¼, ¼), with Γ too for the band edges. Spin–orbit coupling and zero-point motion are left out. Charged cells have Kumagai and Oba's correction, and vertical levels that of Gake et al., both in our own code, with the film's dielectric constants from perturbation theory in r²SCAN, at Γ in one to three of its cells. A carrier that is trapped away from the defect gets a point charge of its own, even in a neutral cell. Where such a neutral has one pair and no spin, the defect's point charge is shifted by the dipole of the ions' moves. With a distant carrier the correction is rough, and can be off by more than the error stated below.", "known_error": "In our tests, mostly on vacancies, H and main-group guests in oxides and nitrides, a site's thermodynamic level in HSE06 moved by 0.05 eV in VASP at the same structures (root mean square), by 0.2 in a cell four times as large, and by 0.2 with 60% more starts, which moved a mean of six sites by 0.1. Most hardly moved, and a few by 1 eV or more. Those starts moved HSE06's vertical levels by 0.4 eV, and formation energies in both HSE06 and r²SCAN by 0.2, apart from two sites in Si₃N₄. Where we compared them, HSE06's gaps of such cells lay from about 1.5 eV under measured ones (SiO₂ and AlN) to about 1 over (Nb₂O₅), so whether a level near an edge is in a real film's gap isn't settled.", "check_against_measurements": "In HSE06, eleven vertical levels in amorphous oxides were 0.9 eV from measured absorption, photoemission and detrapping energies (root mean square), which misses our bar of 0.6, though an absorption also has the attraction that these leave out. The error in a change was 1.2 eV, against 2.1 for predicting none. HSE06's thermodynamic levels in two silicate glasses failed against redox potentials in melts: under 80% of pairs were in order, and changes were worse than predicting none. A melt compensates each charge and these cells don't, and the errors follow the defect's charge, by about 1 eV for each unit.", "definitions": "A level is the Fermi level at which two relaxed charges are equal in energy, whatever barrier lies between them. A vertical level keeps the atoms of its first charge, and has no attraction between electron and hole. Each method's edges are its own highest filled and lowest empty levels of the same cell with nothing added. They can be tail states, and they and the film's own traps can lie on the miscoordinated atoms that a fast quench leaves. U is the level at which a charge gains an electron less that at which it loses one. It is given only at sites where every carrier is on or beside the defect, and the spin on the Cu changes in both steps with no bond between anions made or broken, so its mean needn't be the difference of the mean levels. A carrier counts as spread if under about half of it lies in a sphere of 15 atoms' volume. So small a cell can't hold a shallow, hydrogen-like state. A state with no unpaired electron is spin-restricted. Some vertical levels' final states were also tried with two unpaired electrons, of parallel or opposed spins, and the lowest that is on or beside the defect counts. Each method has its own state of each charge, which is the lowest that it found before any correction, except that one with a spread carrier has to be 0.7 eV lower to count, and one with a carrier trapped elsewhere 0.5 eV. Charges that weren't tried can be lower, as the film itself can trap further carriers. A bond is any contact within 0.45 Å of the covalent radii's sum that no third atom bridges at over 80°. But two cations, or two anions, that have two N or O neighbours in common count as bonded only if they share a filled orbital near the gap. Formation energies have the Fermi level at the method's own valence edge, and exchange atoms with fcc Cu and α-Ga. They leave out what the glass itself gained, where undoing the defect shows a gain. If the Cu held all the change, its formal valence would be the charge plus 3.", "charges_tried": ["+1", "0", "−1", "−2"], "sites": 6, "levels": [{"charges": "+1/0", "above_valence_edge_in_hse06_ev": null, "below_conduction_edge_in_hse06_ev": null, "above_valence_edge_by_site_in_hse06_ev": [null, 1.07, null, 1.63, null, 2.11], "above_valence_edge_where_all_carriers_are_on_or_beside_the_defect_in_hse06_ev": null, "above_valence_edge_in_r2scan_ev": null, "notes_on_hse06": ["At 3 of the 6 sites there is no value, as at charge +1 two holes may do better in the bond that they make in the cell with nothing added, which the search didn't settle.", "At 1 of the 6 sites the spin changes on the atoms beside the Cu, and hardly on the Cu itself.", "At 1 of the 6 sites a carrier lies mainly on the film's atoms beyond the defect's first neighbours at charge +1, in a trap that the film has anyway or that the defect made."]}, {"charges": "0/−1", "above_valence_edge_in_hse06_ev": {"mean": 1.5, "standard_deviation": 0.25, "sites": 6}, "below_conduction_edge_in_hse06_ev": {"mean": 2.25, "standard_deviation": 0.26, "sites": 6}, "above_valence_edge_by_site_in_hse06_ev": [1.68, 1.57, 1.05, 1.36, 1.74, 1.58], "above_valence_edge_in_r2scan_ev": {"mean": 1.19, "standard_deviation": 0.2, "sites": 6}, "notes_on_hse06": ["At 1 of the 6 sites the spin changes on the atoms beside the Cu, and hardly on the Cu itself."]}, {"charges": "−1/−2", "above_valence_edge_in_hse06_ev": {"mean": 4.04, "standard_deviation": 0.37, "sites": 6}, "below_conduction_edge_in_hse06_ev": {"mean": -0.29, "standard_deviation": 0.39, "sites": 6}, "above_valence_edge_by_site_in_hse06_ev": [4.1, 3.68, 3.5, 4.39, 4.39, 4.15], "above_valence_edge_in_r2scan_ev": {"mean": 3.07, "standard_deviation": 0.4, "sites": 6}, "notes_on_hse06": ["At 4 of the 6 sites it lies above the conduction edge, so charge −2 is at best metastable."]}, {"charges": "+1/−1", "above_valence_edge_in_hse06_ev": null, "below_conduction_edge_in_hse06_ev": null, "above_valence_edge_by_site_in_hse06_ev": [null, 1.32, null, 1.5, null, 1.84], "above_valence_edge_where_all_carriers_are_on_or_beside_the_defect_in_hse06_ev": null, "above_valence_edge_in_r2scan_ev": null, "notes_on_hse06": ["At 3 of the 6 sites there is no value, as at charge +1 two holes may do better in the bond that they make in the cell with nothing added, which the search didn't settle.", "At 1 of the 6 sites a carrier lies mainly on the film's atoms beyond the defect's first neighbours at charge +1, in a trap that the film has anyway or that the defect made."]}], "vertical_levels": [{"from_charge": "+1", "to_charge": "0", "above_valence_edge_in_hse06_ev": null, "below_conduction_edge_in_hse06_ev": null, "above_valence_edge_by_site_in_hse06_ev": [null, 4.06, null, null, null, 4.24], "notes_on_hse06": ["At 4 of the 6 sites there is no value, as a carrier lay away from the defect, the orbital nearest the gap wasn't the defect's, the changed state wasn't found on it, a calculation failed, or a relaxed state is in doubt. Any mean leaves such sites out.", "At 2 of the 6 sites it lies within the conduction band."]}, {"from_charge": "0", "to_charge": "+1", "above_valence_edge_in_hse06_ev": {"mean": -0.14, "sites": 1}, "below_conduction_edge_in_hse06_ev": {"mean": 3.83, "sites": 1}, "above_valence_edge_by_site_in_hse06_ev": [null, null, null, null, null, -0.14], "notes_on_hse06": ["At 5 of the 6 sites there is no value, as a carrier lay away from the defect, the orbital nearest the gap wasn't the defect's, the changed state wasn't found on it, a calculation failed, or a relaxed state is in doubt. Any mean leaves such sites out.", "At 1 of the 6 sites it lies within the valence band."]}, {"from_charge": "0", "to_charge": "−1", "above_valence_edge_in_hse06_ev": {"mean": 2.61, "standard_deviation": 0.32, "sites": 6}, "below_conduction_edge_in_hse06_ev": {"mean": 1.14, "standard_deviation": 0.32, "sites": 6}, "above_valence_edge_by_site_in_hse06_ev": [2.89, 2.68, 2.04, 2.53, 2.92, 2.62]}, {"from_charge": "−1", "to_charge": "0", "above_valence_edge_in_hse06_ev": {"mean": 0.42, "standard_deviation": 0.18, "sites": 6}, "below_conduction_edge_in_hse06_ev": {"mean": 3.33, "standard_deviation": 0.18, "sites": 6}, "above_valence_edge_by_site_in_hse06_ev": [0.57, 0.37, 0.16, 0.28, 0.63, 0.52]}, {"from_charge": "−1", "to_charge": "−2", "above_valence_edge_in_hse06_ev": {"mean": 5.19, "standard_deviation": 0.17, "sites": 3}, "below_conduction_edge_in_hse06_ev": {"mean": -1.46, "standard_deviation": 0.18, "sites": 3}, "above_valence_edge_by_site_in_hse06_ev": [null, 5.0, 5.24, null, null, 5.34], "notes_on_hse06": ["At 3 of the 6 sites there is no value, as a carrier lay away from the defect, the orbital nearest the gap wasn't the defect's, the changed state wasn't found on it, or a calculation failed. Any mean leaves such sites out.", "At 3 of the 6 sites it lies within the conduction band."]}, {"from_charge": "−2", "to_charge": "−1", "above_valence_edge_in_hse06_ev": {"mean": 2.24, "standard_deviation": 0.39, "sites": 6}, "below_conduction_edge_in_hse06_ev": {"mean": 1.51, "standard_deviation": 0.44, "sites": 6}, "above_valence_edge_by_site_in_hse06_ev": [2.14, 2.19, 1.92, 2.75, 1.78, 2.66]}], "u_by_charge_in_hse06_ev": {"−1": {"mean": 2.63, "standard_deviation": 0.25, "sites": 5}}, "states_in_hse06": [{"charge": "+1", "sites_by_where_its_carriers_lie": null, "sites_where_it_is_the_lowest_of_the_charges_tried_somewhere_in_the_gap": 3, "sites_where_the_lowest_charge_is_unknown_as_one_has_no_energy": 3, "sites_by_unpaired_electrons": null, "sites_by_element_with_most_spin": null, "sites_with_a_new_bond_between_anions": null, "spin_on_the_added_Cu_where_the_state_has_unpaired_electrons": null, "bonds_of_the_added_Cu": null, "formation_energy_in_r2scan_ev": null}, {"charge": "0", "sites_by_where_its_carriers_lie": {"on or beside the defect": 6}, "sites_where_it_is_the_lowest_of_the_charges_tried_somewhere_in_the_gap": 1, "sites_where_the_lowest_charge_is_unknown_as_one_has_no_energy": 3, "sites_by_unpaired_electrons": {"0": 3, "2": 3}, "sites_by_element_with_most_spin": {"Cu": 2, "O": 1}, "spin_on_the_added_Cu_where_the_state_has_unpaired_electrons": {"mean": 0.96, "standard_deviation": 0.12, "sites": 3}, "bonds_of_the_added_Cu": {"O": {"mean_number": 4.5, "mean_length_angstrom": 1.9}}, "formation_energy_in_r2scan_ev": {"mean": 4.19, "standard_deviation": 0.39, "sites": 6}}, {"charge": "−1", "sites_by_where_its_carriers_lie": {"on or beside the defect": 6}, "sites_where_it_is_the_lowest_of_the_charges_tried_somewhere_in_the_gap": 3, "sites_where_the_lowest_charge_is_unknown_as_one_has_no_energy": 3, "sites_by_unpaired_electrons": {"1": 6}, "sites_by_element_with_most_spin": {"Cu": 6}, "spin_on_the_added_Cu_where_the_state_has_unpaired_electrons": {"mean": 0.74, "standard_deviation": 0.02, "sites": 6}, "bonds_of_the_added_Cu": {"O": {"mean_number": 4.3, "mean_length_angstrom": 1.97}}, "formation_energy_in_r2scan_ev": {"mean": 5.38, "standard_deviation": 0.36, "sites": 6}}, {"charge": "−2", "sites_by_where_its_carriers_lie": {"on or beside the defect": 6}, "sites_where_it_is_the_lowest_of_the_charges_tried_somewhere_in_the_gap": 1, "sites_where_the_lowest_charge_is_unknown_as_one_has_no_energy": 3, "sites_by_unpaired_electrons": {"0": 6}, "bonds_of_the_added_Cu": {"O": {"mean_number": 2.8, "mean_length_angstrom": 1.96}}, "formation_energy_in_r2scan_ev": {"mean": 8.44, "standard_deviation": 0.41, "sites": 6}}], "film": {"cells": 6, "atoms_in_a_cell": {"Ga": 42, "O": 63}, "atoms_of_all_its_cells_by_number_of_bonds_in_r2scan": {"Ga": {"4": 111, "5": 120, "6": 21}, "O": {"2": 10, "3": 322, "4": 46}}, "density_in_r2scan_rvv10_g_per_cm3": 5.35, "static_dielectric_constant_in_r2scan": 11.3, "electronic_dielectric_constant_in_r2scan": 3.55, "gap_in_hse06_ev": 3.75, "gap_in_r2scan_ev": 2.55, "cells_found_to_trap_one_hole_stably_with_nothing_added_in_hse06": "6 of 6", "level_of_that_hole_above_valence_edge_in_hse06_ev": {"mean": 0.84, "standard_deviation": 0.19, "sites": 6}, "cells_found_to_trap_one_electron_stably_with_nothing_added_in_hse06": "0 of 6"}, "run_times": ["a batch of r²SCAN relaxations in our DFT code, 109 runs (105 atoms): 14 to 1,469 s each on 16 vCPUs (AMD EPYC, Intel Xeon).", "a batch of r²SCAN single points in our DFT code, 6 runs (105 atoms): 9 to 13 s each on 16 vCPUs (AMD EPYC).", "a batch of HSE06 relaxations in our DFT code, 43 runs (105 atoms): 71 to 5,208 s each on 16 vCPUs (AMD EPYC).", "a batch of HSE06 single points in our DFT code, 12 runs (105 atoms): 29 to 1,345 s each on 16 vCPUs (AMD EPYC).", "a further HSE06 single point in our DFT code, 6 runs (105 atoms): 323 to 1,153 s each on 8 vCPUs (Intel Xeon).", "a further HSE06 relaxation in our DFT code (105 atoms): 794 s on 16 vCPUs (Intel Xeon).", "a further HSE06 relaxation in our DFT code, 2 runs (105 atoms): 776 to 1,031 s each on 8 vCPUs (Intel Xeon).", "a further r²SCAN relaxation in our DFT code (105 atoms): 84 s on 16 vCPUs (Intel Xeon).", "a further r²SCAN relaxation in our DFT code, 2 runs (105 atoms): 116 to 134 s each on 8 vCPUs (Intel Xeon).", "a further HSE06 single point in our DFT code, 2 runs (105 atoms): 456 to 769 s each on 16 vCPUs (Intel Xeon)."]}